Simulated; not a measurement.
{"formula": "PbSbSe2F", "space_group": "P4/nmm", "property": "spin–orbit splittings at the band edges", "method": {"name": "r²SCAN with spin–orbit coupling", "program": "dft", "known_error": "In our tests on 11 semiconductors with no atom heavier than tellurium, r²SCAN's split-off energies were typically 5% under the measured ones (in Carrier and Wei, arXiv:cond-mat/0403409), while its gaps are usually too narrow, and its spin splittings have had only one test against measurement (Sakano et al., arXiv:1205.3005)."}, "notes": ["The bands, and so the gap, were made self-consistent with spin–orbit coupling, with no atom moved.", "The crystal has an inversion, which with time reversal keeps every level twofold, so no band's spins are split.", "Coordinates of k are in the reciprocal axes of the conventional cell.", "The remaining notes are on the crystal's structure and ground state.", "The ground state's two gaps alone don't show whether spin–orbit coupling has inverted the bands.", "Without spin–orbit coupling, the gap in r²SCAN+rVV10 of a compound of Pb, Bi or Po can be far wider than the real one, as it is in PbTe and Bi₂Te₃.", "With spin–orbit coupling a gap in r²SCAN+rVV10 is usually too narrow, unless the bands are inverted, so it needn't be nearer the real one than the gap without."], "caution": "Some of these results are doubtful; see the notes after them.", "values": {"r²SCAN_gap_without_the_coupling_eV": 0.27, "r²SCAN_gap_with_the_coupling_eV": 0.11, "valence_top_at": "near k = (0.47, 0, 0.49)", "conduction_bottom_at": "near k = (0.48, 0, 0)", "valence_spin_splitting_meV": 0, "valence_spin_splitting_coefficient_α_eV_Å": 0, "conduction_spin_splitting_meV": 0, "conduction_spin_splitting_coefficient_α_eV_Å": 0}, "structure": {"origin_choice": 2, "cell": {"a": 4.083, "c": 14.238}, "sites": [["Pb", "2c", 0.25, 0.25, 0.1066], ["Sb", "2c", 0.25, 0.25, 0.6307], ["Se", "2c", 0.25, 0.25, 0.3891], ["Se", "2c", 0.25, 0.25, 0.8086], ["F", "2a", 0.75, 0.25, 0]], "relaxed_in": "r²SCAN+rVV10", "starting_structure": "a calculated one from the Alexandria database"}, "ground_state": {"method": "r²SCAN+rVV10", "program": "dft", "energy_above_hull_meV_per_atom": 6, "magnetic_order": "none"}, "notes_on_the_results": {"notes": ["In so narrow a gap the coupling may have inverted the bands, which this calculation doesn't check.", "Without the coupling, neither edge is a threefold level that lies clear of the other bands, so no split-off energy is given."]}, "run_times": {"this_property": ["r²SCAN single point, 2 runs (10 atoms): 6 s (36 k-points) and 13 s (243 k-points) on 4 vCPUs (Intel Xeon).", "r²SCAN single point with band energies, 4 runs (10 atoms, 128 k-points): from 18 s (bands at 44 k-points) to 21 s (bands at 80 k-points) on 4 vCPUs (Intel Xeon), summing to 78 s.", "r²SCAN+SOC single point with band energies (10 atoms, 64 k-points, with a search for the band edges over many further k-points): 11 s on 16 vCPUs (AMD EPYC).", "Together these used 9.4 vCPU-minutes."]}}